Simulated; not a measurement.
{"formula": "HgP2", "space_group": "P6_3/mmc", "property": "Seebeck coefficient against doping and temperature", "of": {"carriers": "holes"}, "method": {"name": "Boltzmann equation at a constant relaxation time, on HSE06's bands with spin–orbit coupling, as our own script fitted them to its levels and r²SCAN's", "program": "The DFT code and BoltzTraP2 26.3.1", "known_error": "In our tests on 16 doped crystals with gaps under 1 eV in r²SCAN, it missed 66 measured coefficients by 20 μV/K in the median, and nine in ten by under 70."}, "notes": ["BoltzTraP2 interpolated the bands from 222 k-points that symmetry leaves distinct, and misses further points near the edges by about 5 meV.", "Each mass is that of one parabolic band with as many holes and the same conductivity or Seebeck coefficient. Those are of the holes alone, and count the undoped crystal's own among them.", "The values without an axis are for grains of all orientations side by side.", "While one sign of carrier conducts, the coefficient depends on how the relaxation time changes with energy, and not on its length. The second set of values has scattering in proportion to the density of states, which in doped crystals missed measurements by more, nearly always falling short, and sometimes had the wrong sign.", "Doping only moves the Fermi level in the static crystal's bands, which is crude at 10²¹ per cm³. Phonon drag and polarons are left out, and whether the crystal can be so doped or so heated isn't calculated."], "caution": "Some of these results are doubtful; see the notes after them.", "values": {"net_doping_per_cm3": [1e+18, 1e+19, 1e+20, 1e+21], "seebeck_coefficient_microvolt_per_K": {"300 K": [326, 151, 52, 61], "600 K": [5, 223, 123, 110], "900 K": [-82, 66, 200, 146]}, "seebeck_coefficient_with_scattering_by_density_of_states_microvolt_per_K": {"300 K": [266, 98, 9, 10], "600 K": [176, 163, 29, 13], "900 K": [84, 125, 63, 21]}, "seebeck_coefficient_by_axis_microvolt_per_K": {"a": {"300 K": [334, 160, 61, 65], "600 K": [-57, 232, 142, 112], "900 K": [-112, 48, 222, 145]}, "c": {"300 K": [317, 140, 34, 32], "600 K": [128, 208, 81, 100], "900 K": [1, 110, 145, 150]}}, "conductivity_over_relaxation_time_1e18_per_ohm_m_s": {"300 K": [0.16, 1.5, 11, 70], "600 K": [0.49, 1.4, 10, 73], "900 K": [2.3, 2.4, 9.6, 74]}, "conductivity_over_relaxation_time_by_axis_1e18_per_ohm_m_s": {"a": {"300 K": [0.13, 1.2, 11, 91], "600 K": [0.49, 1.2, 11, 93], "900 K": [2.5, 2.5, 10, 92]}, "c": {"300 K": [0.23, 2.0, 11, 29], "600 K": [0.5, 1.6, 9.8, 33], "900 K": [1.8, 2.1, 8.1, 37]}}, "undoped_seebeck_coefficient_microvolt_per_K": {"300 K": -92, "600 K": -105, "900 K": -99}, "undoped_seebeck_coefficient_with_scattering_by_density_of_states_microvolt_per_K": {"300 K": 265, "600 K": 132, "900 K": 76}, "undoped_seebeck_coefficient_by_axis_microvolt_per_K": {"a": {"300 K": -220, "600 K": -169, "900 K": -129}, "c": {"300 K": 150, "600 K": 43, "900 K": -14}}, "undoped_conductivity_over_relaxation_time_1e18_per_ohm_m_s": {"300 K": 0.012, "600 K": 0.49, "900 K": 2.3}, "undoped_conductivity_over_relaxation_time_by_axis_1e18_per_ohm_m_s": {"a": {"300 K": 0.012, "600 K": 0.51, "900 K": 2.5}, "c": {"300 K": 0.013, "600 K": 0.44, "900 K": 1.8}}, "undoped_carriers_of_each_sign_per_cm3": {"300 K": 3.6e+16, "600 K": 1.6e+18, "900 K": 8.8e+18}, "fermi_level_below_the_valence_band_top_eV": {"300 K": [-0.03, 0.05, 0.22, 0.48], "600 K": [-0.09, 0.0, 0.19, 0.46], "900 K": [-0.08, -0.04, 0.14, 0.43]}, "conductivity_mass_in_electron_masses": {"300 K": [0.18, 0.19, 0.26, 0.4], "600 K": [0.21, 0.22, 0.27, 0.39], "900 K": [0.26, 0.26, 0.3, 0.38]}, "seebeck_mass_in_electron_masses": {"300 K": [0.27, 0.29, 0.38, 2.1], "600 K": [0.32, 0.34, 0.5, 2.0], "900 K": [0.5, 0.52, 0.73, 1.9]}, "highest_power_factor_over_relaxation_time_1e10_W_per_m_K2_s": {"300 K": 26, "600 K": 88, "900 K": 160}, "doping_at_that_power_factor_per_cm3": {"300 K": 1e+21, "600 K": 1e+21, "900 K": 1e+21}, "seebeck_coefficient_at_that_power_factor_microvolt_per_K": {"300 K": 61, "600 K": 110, "900 K": 146}, "with_a_coefficient_of_at_least_100_microvolt_per_K": {"highest_power_factor_over_relaxation_time_1e10_W_per_m_K2_s": {"300 K": 3.4}, "doping_at_that_power_factor_per_cm3": {"300 K": 1e+19}, "seebeck_coefficient_at_that_power_factor_microvolt_per_K": {"300 K": 129}}, "gap_of_these_bands_eV": 0.27}, "structure": {"cell": {"a": 3.264, "c": 14.633}, "sites": [["Hg", "2b", 0, 0, 0.25], ["P", "4f", "1/3", "2/3", 0.042]], "relaxed_in": "r²SCAN+rVV10", "starting_structure": "a calculated one from the Alexandria database"}, "ground_state": {"method": "r²SCAN+rVV10", "program": "dft", "energy_above_hull_meV_per_atom": 38, "magnetic_order": "none"}, "notes_on_the_results": {"notes": ["The bands are r²SCAN's, corrected by a fit to HSE06's own levels at 60 k-points. Near the edges the fit misses a point that is left out of it by about 14 meV, on average.", "The bands have a gap of 0.27 eV, against a gap of 0.36 eV in r²SCAN with spin–orbit coupling.", "Within 0.3 eV of their top, the valence bands have maxima at K (2 valleys). Near the conduction band's bottom the fit misses one of HSE06's own levels by 29 meV. Valleys with a barrier of under 15 meV between them count as one.", "The undoped crystal's own electrons and holes change the coefficient by 10 μV/K or more up to 10¹⁹ per cm³ at 600 K and up to 10¹⁹ at 900 K, and the second set's often at heavier doping and lower temperature too. Those values, of which some even have their sign reversed, hang on the gap, and on giving electrons and holes the same relaxation time.", "The undoped values hang on the gap, and the coefficient above all on the assumption that electrons and holes have the same relaxation time. At 300, 600 and 900 K the two sets disagree even in its sign, so the bands alone don't settle it. At 300 K they hold only for a perfect crystal, since a real one's defects can outnumber so few carriers.", "The highest power factor is sought among the dopings of 10¹⁷ to 10²¹ per cm³ that give the coefficient the carriers' own sign, and leave the Fermi level within 0.5 eV of the gap. At 300, 600 and 900 K it is still rising at one of those limits. At 300 K its coefficient is under 100 μV/K in size, so the carriers' own conduction of heat would leave a poor thermoelectric.", "The remaining notes are on the crystal's structure and ground state.", "Another structure of this formula, one built by analogy with a form of CdP₂, in space group Pna2_1, lies 34 meV per atom below the crystal.", "In r²SCAN+rVV10, a gap as narrow as this crystal's is often half the real one, or less."]}, "run_times": {"this_property": ["r²SCAN single point, 2 runs (6 atoms): 5 s (98 k-points) and 7 s (432 k-points) on 4 vCPUs (AMD EPYC).", "r²SCAN single point with band energies, 3 runs (6 atoms, 300 k-points): from 4 s (bands at 10 k-points) to 7 s (bands at 98 k-points) on 4 vCPUs, summing to 17 s.", "r²SCAN+SOC single point with band energies, 3 runs (6 atoms, 162 k-points): from 7 s (bands at 38 k-points) to 18 s (bands at 139 k-points) on 16 vCPUs (AMD EPYC), summing to 41 s.", "r²SCAN+SOC single point with band energies, 4 runs (6 atoms, 162 k-points): from 12 s (bands at 20 k-points) to 14 s (bands at 26 k-points) on 4 vCPUs (AMD EPYC), summing to 52 s.", "Gaussian-process model of a hybrid's correction to the bands, 4 runs: 1 s each on 4 vCPUs (AMD EPYC), summing to 4 s.", "HSE06+SOC single point with band energies, 3 runs (6 atoms, 72 k-points, light settings): from 58 s (bands at 14 k-points) to 79 s (bands at 18 k-points) on 16 vCPUs (AMD EPYC), summing to 3.3 min.", "BoltzTraP2, band interpolation and Boltzmann transport (6 atoms, 6 bands, 222 irreducible k-points): 19 s on 4 vCPUs (AMD EPYC).", "BoltzTraP2, band interpolation and search for valleys (6 atoms, 6 bands, 222 irreducible k-points): 13 s on 4 vCPUs (AMD EPYC).", "Together these used 71 vCPU-minutes."]}}